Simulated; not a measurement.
{"material": "amorphous Si₄O₅N₂", "defect": "interstitial C", "method": "These results are calculated by density functional theory, in the hybrid HSE06 unless a key names another functional. The film is modelled by 6 periodic cells, with no surface, which were chosen from 32 for a low energy, a wide gap and few dangling bonds. First learned NEP potentials quenched them from the melt at about 4 K/ps and a chosen density, with springs against gas molecules, and the learned PET-MAD-S 1.6 annealed those. r²SCAN then aged each by keeping whichever of over 100 local disturbances lowered it, and r²SCAN+rVV10 relaxed it to zero stress. Plain r²SCAN then relaxed its atoms once more. Each site is a random hollow of a cell. The film only relaxes about the defect, and isn't melted or annealed with it, so an impurity that was there during growth may be bonded otherwise. The search can move the defect by a bond or more, and to another place at each charge. Our plane-wave PAW DFT code relaxed each charge at fixed volume and spin, first in r²SCAN (500 eV) from distorted starts and from the neighbouring charges' structures, and then in HSE06 (450 eV) from the best of those, at the k-point (¼, ¼, ¼), with Γ too for the band edges. Spin–orbit coupling and zero-point motion are left out. Charged cells have Kumagai and Oba's correction, and vertical levels that of Gake et al., both in our own code, with the film's dielectric constants from perturbation theory in r²SCAN, at Γ in one to three of its cells.", "known_error": "In our tests, mostly on vacancies, H and main-group guests in oxides and nitrides, a site's thermodynamic level in HSE06 moved by 0.05 eV in VASP at the same structures (root mean square), by 0.2 in a cell four times as large, and by 0.2 with 60% more starts, which moved a mean of six sites by 0.1. Most hardly moved, and a few by 1 eV or more. Those starts moved HSE06's vertical levels by 0.4 eV, and formation energies in both HSE06 and r²SCAN by 0.2, apart from two sites in Si₃N₄. Where we compared them, HSE06's gaps of such cells lay from about 1.5 eV under measured ones (SiO₂ and AlN) to about 1 over (Nb₂O₅), so whether a level near an edge is in a real film's gap isn't settled.", "check_against_measurements": "We found no measured level of an identified defect in an amorphous nitride. In HSE06, eleven vertical levels in amorphous oxides were 0.9 eV from measured absorption, photoemission and detrapping energies (root mean square), which misses our bar of 0.6, though an absorption also has the attraction that these leave out. The error in a change was 1.2 eV, against 2.1 for predicting none. HSE06's thermodynamic levels in two silicate glasses failed against redox potentials in melts: under 80% of pairs were in order, and changes were worse than predicting none. A melt compensates each charge and these cells don't, and the errors follow the defect's charge, by about 1 eV for each unit.", "warnings": ["Some of these results are doubtful; see the notes after them."], "definitions": "A level is the Fermi level at which two relaxed charges are equal in energy, whatever barrier lies between them. A vertical level keeps the atoms of its first charge, and has no attraction between electron and hole. Each method's edges are its own highest filled and lowest empty levels of the same cell with nothing added. They can be tail states, and they and the film's own traps can lie on the miscoordinated atoms that a fast quench leaves. U is the level at which a charge gains an electron less that at which it loses one. It is given only at sites where every carrier is on or beside the defect, and the spin on the C changes in both steps with no bond between anions made or broken, so its mean needn't be the difference of the mean levels. A carrier counts as spread if under about half of it lies in a sphere of 15 atoms' volume. So small a cell can't hold a shallow, hydrogen-like state. A state with no unpaired electron is spin-restricted. Each method has its own state of each charge, which is the lowest that it found, except that one with a spread carrier has to be 0.7 eV lower to count, and one with a carrier trapped elsewhere 0.5 eV. Charges that weren't tried can be lower, as the film itself can trap further carriers. A bond is any contact within 0.45 Å of the covalent radii's sum that no third atom bridges at over 80°. Formation energies have the Fermi level at the method's own valence edge, and exchange atoms with graphite. They leave out what the glass itself gained, where undoing the defect shows a gain. If the C held all the change, its formal valence would be the charge. An atom's spin or share is that in its Voronoi cell.", "charges_tried": ["+2", "+1", "0", "−1", "−2"], "charges_left_out_as_too_large_for_the_cell": ["+4", "+3", "−3", "−4"], "site": "5 of 6", "place_angstrom": [6.44, 3.96, 9.49], "the_host_cells_atoms_by_number_of_bonds_in_r2scan": {"N": {"2": 1, "3": 19}, "O": {"2": 49, "3": 1}, "Si": {"4": 40}}, "structure_before_relaxing_made_from_the_r2scan_host": {"lattice_angstrom": [[11.436, -0.091, 0.064], [-0.092, 11.406, 0.148], [0.065, 0.148, 11.152]], "positions_angstrom": {"N1": [10.45, 8.49, 7.92], "N2": [9.74, 11.21, 1.17], "N3": [2.96, 6.52, 1.05], "N4": [5.6, 7.33, 1.32], "N5": [2.16, 5.39, 9.82], "N6": [3.51, 3.82, 0.92], "N7": [4.33, 5.38, 3.16], "N8": [11.22, 1.05, 9.98], "N9": [2.45, 9.31, 1.1], "N10": [0.33, 5.61, 5.06], "N11": [7.03, 7.51, 9.93], "N12": [4.31, 1.19, 1.29], "N13": [8.2, 6.93, 7.5], "N14": [7.2, 0.73, 1.1], "N15": [5.28, 9.98, 1.99], "N16": [6.26, 11.31, 6.02], "N17": [2.19, 2.65, 9.19], "N18": [9.1, 6.66, 4.91], "N19": [1.09, 6.95, 7.54], "N20": [9.8, 6.37, 9.81], "O21": [4.19, 5.6, 5.84], "O22": [6.23, 3.07, 0.58], "O23": [2.22, 8.06, 9.94], "O24": [4.86, 5.73, 10.52], "O25": [0.94, 4.33, 7.57], "O26": [7.29, 8.11, 3.23], "O27": [6.69, 2.39, 7.07], "O28": [11.41, 8.08, 5.4], "O29": [8.11, 5.45, 2.86], "O30": [5.93, 6.0, 7.82], "O31": [3.61, 6.83, 8.09], "O32": [10.62, 11.05, 7.28], "O33": [7.74, 1.95, 4.75], "O34": [1.38, 9.65, 6.94], "O35": [5.77, 0.77, 3.4], "O36": [5.89, 3.79, 4.95], "O37": [8.21, 4.31, 6.11], "O38": [3.22, 10.98, 3.24], "O39": [0.96, 0.05, 1.4], "O40": [11.27, 3.72, 9.96], "O41": [10.38, 4.05, 3.48], "O42": [2.35, 0.18, 10.29], "O43": [8.47, 3.08, 1.95], "O44": [10.83, 7.11, 2.96], "O45": [11.01, 2.24, 1.1], "O46": [3.73, 8.16, 3.11], "O47": [1.71, 4.38, 3.02], "O48": [0.44, 7.33, 0.61], "O49": [10.23, 5.76, 7.17], "O50": [0.22, 10.03, 10.8], "O51": [4.71, 2.51, 9.94], "O52": [1.6, 0.58, 7.84], "O53": [6.08, 8.7, 7.55], "O54": [3.87, 2.71, 3.37], "O55": [4.31, 1.54, 7.54], "O56": [10.2, 5.16, 1.26], "O57": [7.99, 11.05, 3.52], "O58": [0.58, 2.87, 4.9], "O59": [8.27, 10.01, 7.29], "O60": [7.67, 9.54, 1.24], "O61": [1.11, 0.33, 5.26], "O62": [4.05, 4.14, 7.96], "O63": [9.16, 7.47, 0.86], "O64": [9.38, 10.39, 9.61], "O65": [6.46, 6.28, 4.73], "O66": [7.49, 5.68, 11.44], "O67": [6.15, 11.28, 8.44], "O68": [10.83, 0.9, 3.4], "O69": [8.9, 2.52, 10.7], "O70": [1.83, 1.58, 3.05], "Si71": [0.71, 1.43, 4.19], "Si72": [5.82, 1.01, 7.18], "Si73": [3.29, 4.06, 2.65], "Si74": [7.16, 3.13, 5.7], "Si75": [1.98, 7.77, 0.42], "Si76": [6.14, 6.56, 11.08], "Si77": [6.46, 8.71, 1.93], "Si78": [10.53, 6.76, 1.38], "Si79": [0.43, 4.24, 4.03], "Si80": [8.2, 10.95, 1.85], "Si81": [5.21, 5.24, 4.64], "Si82": [10.77, 6.86, 4.54], "Si83": [9.67, 10.0, 8.05], "Si84": [0.43, 5.59, 6.76], "Si85": [7.76, 6.69, 3.84], "Si86": [3.83, 2.69, 8.61], "Si87": [10.4, 10.98, 10.72], "Si88": [9.7, 7.01, 8.34], "Si89": [2.21, 6.85, 8.86], "Si90": [10.54, 2.49, 10.7], "Si91": [0.77, 11.15, 6.87], "Si92": [4.67, 2.62, 0.38], "Si93": [5.69, 0.29, 1.81], "Si94": [3.62, 9.64, 2.38], "Si95": [8.71, 5.83, 6.33], "Si96": [0.4, 8.38, 6.9], "Si97": [3.38, 1.22, 2.77], "Si98": [1.27, 4.06, 9.17], "Si99": [7.68, 2.35, 0.74], "Si100": [6.68, 10.19, 7.3], "Si101": [4.44, 5.62, 7.44], "Si102": [7.05, 0.5, 4.37], "Si103": [8.53, 6.79, 10.74], "Si104": [6.75, 7.35, 8.24], "Si105": [4.18, 6.84, 2.22], "Si106": [1.48, 10.52, 0.4], "Si107": [1.43, 1.13, 9.33], "Si108": [9.27, 4.42, 2.36], "Si109": [3.35, 5.38, 11.11], "Si110": [11.04, 0.76, 1.8], "C111": [6.44, 3.96, 9.49]}}, "gap_in_hse06_ev": 5.08, "gap_in_r2scan_ev": 4.14, "levels": [{"charges": "+2/+1", "above_valence_edge_in_hse06_ev": 1.11, "below_conduction_edge_in_hse06_ev": 3.97, "above_valence_edge_in_r2scan_ev": 0.32}, {"charges": "+1/0", "above_valence_edge_in_hse06_ev": 0.37, "below_conduction_edge_in_hse06_ev": 4.71, "above_valence_edge_in_r2scan_ev": -0.13}, {"charges": "0/−1", "above_valence_edge_in_hse06_ev": 3.19, "below_conduction_edge_in_hse06_ev": 1.9, "above_valence_edge_in_r2scan_ev": 2.37}, {"charges": "−1/−2", "above_valence_edge_in_hse06_ev": 4.27, "below_conduction_edge_in_hse06_ev": 0.82, "above_valence_edge_in_r2scan_ev": 3.63}, {"charges": "+2/0", "above_valence_edge_in_hse06_ev": 0.74, "below_conduction_edge_in_hse06_ev": 4.34, "above_valence_edge_in_r2scan_ev": 0.09}], "vertical_levels": [{"from_charge": "+2", "to_charge": "+1", "above_valence_edge_in_hse06_ev": 3.03, "below_conduction_edge_in_hse06_ev": 2.05}, {"from_charge": "+1", "to_charge": "0", "above_valence_edge_in_hse06_ev": 1.49, "below_conduction_edge_in_hse06_ev": 3.6}, {"from_charge": "0", "to_charge": "+1", "above_valence_edge_in_hse06_ev": -0.47, "below_conduction_edge_in_hse06_ev": 5.56, "notes_on_hse06": ["Here it lies within the valence band."]}, {"from_charge": "0", "to_charge": "−1", "above_valence_edge_in_hse06_ev": 5.07, "below_conduction_edge_in_hse06_ev": 0.01}, {"from_charge": "−1", "to_charge": "0", "above_valence_edge_in_hse06_ev": 0.6, "below_conduction_edge_in_hse06_ev": 4.49}, {"from_charge": "−1", "to_charge": "−2", "above_valence_edge_in_hse06_ev": 5.42, "below_conduction_edge_in_hse06_ev": -0.33, "notes_on_hse06": ["Here it lies within the conduction band."]}, {"from_charge": "−2", "to_charge": "−1", "above_valence_edge_in_hse06_ev": 3.1, "below_conduction_edge_in_hse06_ev": 1.99}], "u_by_charge_in_hse06_ev": {"+1": -0.73, "0": 2.81, "−1": 1.08}, "states_in_hse06": [{"charge": "+2", "unpaired_electrons": 0, "carriers": "on or beside the defect", "lowest_of_the_charges_tried_at_fermi_levels": "below 0.74 eV", "formation_energy_in_r2scan_ev": 3.57, "correction_included_in_hse06_ev": 1.43, "bonds_of_the_added_C": "O at 1.26, O at 1.27, Si at 1.90 Å", "unpaired_electrons_tried_in_either_method": [0, 2], "starts": {"HSE06": 1, "r²SCAN": 28}, "largest_force_ev_per_angstrom": 0.02, "relaxed_positions_of_atoms_that_moved_over_0.15_angstrom": {"N1": [10.46, 8.54, 7.77], "N6": [3.15, 3.81, 0.94], "N11": [7.07, 7.34, 10.06], "N20": [9.93, 6.68, 9.8], "O22": [5.63, 3.55, 1.04], "O51": [4.76, 2.64, 10.07], "O53": [6.19, 8.72, 7.71], "O66": [7.11, 5.09, 11.32], "O69": [9.07, 2.43, 10.58], "Si76": [6.02, 6.49, 11.13], "Si90": [10.7, 2.44, 10.64], "Si92": [4.29, 2.63, 0.47], "Si99": [7.94, 2.29, 0.63], "Si103": [8.69, 7.25, 10.63], "Si109": [3.19, 5.4, 11.15], "C111": [6.8, 3.9, 11.61]}}, {"charge": "+1", "unpaired_electrons": 1, "carriers": "on or beside the defect", "formation_energy_in_r2scan_ev": 3.88, "correction_included_in_hse06_ev": 0.42, "bonds_of_the_added_C": "O at 1.16, Si at 2.07, Si at 2.08 Å", "atoms_with_most_spin": [{"atom": "O69", "spin": 0.41, "from_the_added_atom_angstrom": 1.2, "bonds": "C at 1.16 Å"}, {"atom": "C111", "spin": 0.21}, {"atom": "Si90", "spin": 0.11, "from_the_added_atom_angstrom": 2.1, "bonds": "O at 1.58, O at 1.61, N at 1.70, C at 2.07 Å"}, {"atom": "Si99", "spin": 0.11, "from_the_added_atom_angstrom": 2.1, "bonds": "O at 1.59, O at 1.59, N at 1.69, C at 2.08 Å"}], "unpaired_electrons_tried_in_either_method": [1], "starts": {"HSE06": 1, "r²SCAN": 29}, "largest_force_ev_per_angstrom": 0.027, "relaxed_positions_of_atoms_that_moved_over_0.15_angstrom": {"O22": [6.06, 3.15, 0.83], "O69": [8.36, 2.99, 9.37], "Si90": [10.8, 2.49, 10.7], "Si99": [7.45, 2.4, 0.94], "C111": [8.75, 2.7, 10.42]}}, {"charge": "0", "unpaired_electrons": 0, "carriers": "on or beside the defect", "lowest_of_the_charges_tried_at_fermi_levels": "above 0.74 eV and below 3.19 eV", "formation_energy_in_r2scan_ev": 3.76, "bonds_of_the_added_C": "O at 1.21, Si at 1.93, Si at 1.95 Å", "unpaired_electrons_tried_in_either_method": [0, 2], "starts": {"HSE06": 1, "r²SCAN": 29}, "largest_force_ev_per_angstrom": 0.019, "relaxed_positions_of_atoms_that_moved_over_0.15_angstrom": {"O22": [6.07, 3.14, 0.83], "O69": [8.39, 2.88, 9.29], "Si99": [7.51, 2.41, 0.8], "C111": [8.75, 2.67, 10.42]}}, {"charge": "−1", "unpaired_electrons": 1, "carriers": "on or beside the defect", "lowest_of_the_charges_tried_at_fermi_levels": "above 3.19 eV and below 4.27 eV", "formation_energy_in_r2scan_ev": 6.13, "correction_included_in_hse06_ev": 0.26, "bonds_of_the_added_C": "O at 1.37, Si at 1.80, Si at 1.80 Å", "atoms_with_most_spin": [{"atom": "C111", "spin": 0.67}, {"atom": "O51", "spin": 0.17, "from_the_added_atom_angstrom": 1.4, "bonds": "C at 1.37, Si at 1.67 Å"}], "unpaired_electrons_tried_in_either_method": [1, 3], "starts": {"HSE06": 1, "r²SCAN": 24}, "largest_force_ev_per_angstrom": 0.02, "relaxed_positions_of_atoms_that_moved_over_0.15_angstrom": {"N16": [6.48, 10.66, 5.51], "O21": [4.22, 5.74, 5.78], "O22": [6.24, 3.12, 0.78], "O51": [5.92, 1.84, 9.48], "O55": [4.22, 1.7, 7.51], "O57": [8.12, 11.09, 3.33], "O59": [8.16, 9.96, 7.49], "O62": [3.76, 4.29, 7.79], "O67": [5.95, 11.16, 8.1], "O70": [1.93, 1.53, 3.16], "Si72": [5.76, 1.31, 7.91], "Si86": [3.67, 2.86, 8.53], "Si100": [6.61, 10.09, 7.02], "Si102": [7.11, 0.32, 4.29], "C111": [4.84, 2.59, 9.86]}}, {"charge": "−2", "unpaired_electrons": 0, "carriers": "on or beside the defect", "lowest_of_the_charges_tried_at_fermi_levels": "above 4.27 eV", "formation_energy_in_r2scan_ev": 9.75, "correction_included_in_hse06_ev": 1.26, "bonds_of_the_added_C": "O at 1.46, Si at 1.72, Si at 1.72 Å", "unpaired_electrons_tried_in_either_method": [0, 2], "starts": {"HSE06": 1, "r²SCAN": 27}, "largest_force_ev_per_angstrom": 0.041, "relaxed_positions_of_atoms_that_moved_over_0.15_angstrom": {"N16": [6.52, 10.68, 5.53], "O21": [4.24, 5.76, 5.77], "O22": [6.22, 3.1, 0.85], "O25": [0.8, 4.33, 7.62], "O27": [6.83, 2.26, 7.01], "O31": [3.53, 6.95, 8.03], "O51": [6.1, 2.06, 9.43], "O55": [4.31, 1.79, 7.48], "O57": [8.12, 11.08, 3.32], "O59": [8.16, 9.98, 7.51], "O62": [3.68, 4.3, 7.75], "O67": [5.98, 11.23, 8.12], "Si72": [5.83, 1.41, 7.96], "Si86": [3.72, 2.88, 8.58], "Si100": [6.61, 10.15, 7.06], "Si101": [4.33, 5.71, 7.38], "Si102": [7.13, 0.33, 4.28], "C111": [4.84, 2.64, 9.87]}}], "notes_on_the_results": {"warnings": ["HSE06 often shares a hole between two O in silica, as at five of our six sites of Al there, where spin resonance finds it on one."]}}